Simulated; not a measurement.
{"material": "PtGe₂ on ZnO(000-1)", "family": "contacts to zinc oxide and gallium oxide", "design": {"semiconductor": "ZnO", "face": "(000-1)", "contact": "PtGe2"}, "name": "PtGe₂ on ZnO(000-1)", "semiconductor": "ZnO", "semiconductor_face": "(000-1)", "contact": "PtGe2", "contact_structure": "CaCl₂ type", "contact_space_group": "Pnnm", "spin": "none, so any magnetic order is left out", "terminating_element": null, "segregated_element": null, "method": "Periodic cells of alternating semiconductor and contact, each with two interfaces and its own orientation of the contact, which takes the strain. The learned potential PET-MAD chose each cell's endings and arrangement. Our DFT code then relaxed all but the semiconductor's middle in r²SCAN (PAW, 480 eV). A barrier joins r²SCAN's Fermi level to the bulk's HSE06 band edges through the electrostatic potential in that middle, with spin–orbit coupling in the valence edge. It is the named face's, and the interface energy is the mean of that face's and the opposite one's. The interface energy is against the bulk semiconductor and the strained contact, whose strain energy is the learned potential's, at the chemical potentials given, which are in the middle of any range that is left free, and against the pure element for any added atoms. That with no reservoir has each cell at the potentials that favour it least, of those that the two crystals allow. A relaxation has settled once its forces are under 0.12 eV/Å and the next step promises under 0.03 eV, or once they are under 0.35 eV/Å and two steps have gained under 0.03 eV.", "check_against_measurements": {"summary": "This method failed its comparison with measurements on such contacts. Against published electron barriers of 28 contacts on ZnO and β-Ga₂O₃, it was 0.57 eV off (root mean square), and 0.28 eV too low on average. The difference between two contacts was 0.75 eV off, which is worse than the 0.25 eV of predicting none, as it makes barriers vary with the metal far more than measured ones do. Compounds and interface energies are unchecked. That comparison came before the search was made to favour stoichiometric faces, and a rerun of most of its cases was still worse than predicting none. The calculated gaps of ZnO and β-Ga₂O₃ are only 2.50 and 4.19 eV, against a measured 3.35 (as quoted in Allen's thesis, University of Canterbury, 2008) and 4.88 (as quoted by Mock et al., Physical Review B 96, 245205, 2017), so hole barriers are probably too low. So these values are this method's, and aren't known to be a real contact's.", "properties": {}}, "notes": ["with one cell, the barrier is that of the arrangement found, and another search could give a different one", "on this polar face the barrier is rough, as the potential's slope in the semiconductor's middle is followed in a straight line to the face", "every interface is clean and at 0 K; the search lets the outer 3 to 4 Å of each crystal mix, which for a reactive metal can take up most or all of the contact, as that may be only 11 Å thick", "the search is short and can miss the lowest arrangement, and the barriers have no image lowering or band bending", "the k-mesh is shifted to leave out the zone's centre, so states at a band's very edge aren't sampled; a negative barrier means that the Fermi level lies in the band, and its size is rough", "VASP supplied the band edges' small steps from the k-mesh to the true extrema, and the spin–orbit shift", "in choosing the cells, any more or less O than a stoichiometric face has was priced at whichever end of the semiconductor's range of chemical potentials favours it least", "the search could add or remove outer atoms, so the element that meets the contact needn't be the one that usually ends this face"], "caution": "Some of these results are doubtful; see the notes after them.", "electron_barrier_eV": 0.15, "hole_barrier_eV": 2.35, "hse06_band_gap_eV": 2.5, "interface_energy_J_per_m2": 1.05, "interface_energy_with_no_reservoir_J_per_m2": 1.21, "values_are": "means over the cells", "cells_without_a_result": 0, "barrier_standard_error_eV": 0.27, "barrier_standard_error_is": "from the 0.27 eV by which such a contact's cells usually scatter", "chemical_potentials_against_the_elements_eV": {"Zn": -1.64, "O": -1.64, "Pt": -0.49, "Ge": -0.24}, "cells": [{"contact_face": "(001)", "contact_strains_percent": [4.1, -2.6], "area_angstrom2": 36.3, "formula": "Ge17O36Pt10Zn36", "electron_barrier_eV": 0.15, "hole_barrier_eV": 2.35, "interface_energy_J_per_m2": 1.05, "rough_electron_barrier_at_the_opposite_face_eV": 0.47, "k_mesh": [6, 4, 1], "largest_force_eV_per_angstrom": 0.086, "relaxation_settled": true, "thickest_mixed_layer_angstrom": 0.0, "contact_atoms": 27, "contact_atoms_over_3.6_angstrom_from_the_semiconductors": 16, "structure_from_the_learned_potential": {"lattice_angstrom": [[4.858, 2.805, 0.0], [-3.239, 5.61, 0.0], [1.684, 0.657, 37.14]], "species": ["Pt", "Ge", "Ge", "Ge", "Pt", "Ge", "Pt", "Pt", "Ge", "Zn", "Zn", "O", "Zn", "O", "O", "Zn", "O", "Zn", "Zn", "O", "Zn", "O", "O", "O", "Zn", "Zn", "Zn", "Zn", "Zn", "O", "O", "O", "O", "Zn", "Zn", "Zn", "Zn", "O", "O", "O", "O", "Zn", "Zn", "Zn", "Zn", "O", "O", "O", "O", "Zn", "Zn", "Zn", "Zn", "O", "O", "O", "O", "Zn", "Zn", "Zn", "Zn", "O", "O", "O", "O", "Zn", "Zn", "Zn", "Zn", "O", "O", "O", "O", "Zn", "Zn", "Zn", "Zn", "O", "O", "O", "O", "Ge", "Ge", "Pt", "Ge", "Pt", "Ge", "Pt", "Ge", "Ge", "Ge", "Pt", "Ge", "Ge", "Ge", "Pt", "Ge", "Pt", "Ge"], "cartesian_positions_angstrom": [[1.614, 0.218, -15.631], [-1.184, 3.346, -15.66], [1.306, 2.794, -15.576], [-0.372, 0.058, -13.836], [-2.201, 1.804, -14.011], [0.434, 5.673, -13.965], [2.166, 1.945, -13.263], [-1.544, 4.703, -12.833], [-0.127, 2.729, -12.933], [3.217, 5.705, -10.734], [1.679, 2.804, -10.77], [0.066, 3.742, -10.065], [-3.188, 5.588, -10.819], [1.527, 6.518, -10.149], [3.296, 3.789, -10.204], [-0.108, 5.596, -10.782], [1.589, 0.967, -10.038], [3.255, 3.752, -8.178], [1.596, 6.545, -8.136], [-0.001, 5.613, -7.489], [1.617, 0.947, -8.073], [-1.627, 2.813, -7.544], [4.846, 2.804, -7.522], [1.653, 2.828, -7.503], [0.02, 3.745, -8.094], [-1.622, 2.806, -5.546], [0.001, 5.612, -5.508], [-0.006, 0.001, -5.531], [1.628, 2.814, -5.52], [1.624, 6.549, -4.911], [1.615, 0.94, -4.912], [3.244, 3.749, -4.909], [-0.003, 3.737, -4.912], [1.619, 6.545, -2.929], [1.619, 0.935, -2.929], [3.239, 3.74, -2.929], [0.0, 3.74, -2.929], [-1.619, 2.805, -2.296], [0.0, 5.61, -2.296], [0.0, 0.0, -2.296], [1.619, 2.805, -2.296], [-1.619, 2.805, -0.316], [0.0, 5.61, -0.316], [0.0, 0.0, -0.316], [1.619, 2.805, -0.316], [1.619, 6.545, 0.316], [1.619, 0.935, 0.316], [3.239, 3.74, 0.316], [0.0, 3.74, 0.316], [1.619, 6.545, 2.296], [1.619, 0.935, 2.296], [3.239, 3.74, 2.296], [0.0, 3.74, 2.296], [-1.619, 2.805, 2.929], [0.0, 5.61, 2.929], [0.0, 0.0, 2.929], [1.619, 2.805, 2.929], [-1.626, 2.799, 4.894], [0.002, 5.605, 4.901], [-0.007, -0.005, 4.897], [1.623, 2.803, 4.9], [1.621, 6.543, 5.549], [1.616, 0.93, 5.529], [3.239, 3.741, 5.555], [-0.005, 3.731, 5.53], [-0.02, 3.713, 7.49], [3.252, 3.75, 7.526], [-1.634, 6.523, 7.491], [1.627, 6.548, 7.519], [1.618, 2.8, 8.111], [-0.001, 5.587, 8.099], [4.854, 2.803, 8.183], [-1.624, 2.807, 8.217], [1.618, 2.691, 10.045], [-0.017, 5.597, 10.045], [-3.177, 5.576, 10.178], [3.169, 5.637, 10.2], [-1.585, 6.511, 10.732], [1.549, 6.537, 10.785], [3.232, 3.731, 10.763], [0.028, 3.689, 10.768], [0.437, 3.992, 12.617], [2.955, 3.426, 12.628], [0.124, 6.524, 12.708], [1.295, 0.734, 14.044], [-0.72, 2.31, 14.083], [2.154, 6.711, 14.083], [0.088, 6.52, 15.613], [0.479, 3.999, 15.632], [2.938, 3.428, 15.635], [2.17, 6.717, 17.074], [-0.719, 2.314, 17.06], [1.242, 0.71, 17.06], [0.474, 4.01, 18.56], [2.929, 3.416, 18.546], [0.081, 6.52, 18.561], [2.148, 6.701, 20.071], [-0.732, 2.291, 20.036], [1.243, 0.709, 20.076]]}, "structure_relaxed_in_r2scan": {"lattice_angstrom": [[4.858, 2.805, 0.0], [-3.239, 5.61, 0.0], [1.625, 0.593, 37.039]], "species": ["Pt", "Ge", "Ge", "Ge", "Pt", "Ge", "Pt", "Pt", "Ge", "Zn", "Zn", "O", "Zn", "O", "O", "Zn", "O", "Zn", "Zn", "O", "Zn", "O", "O", "O", "Zn", "Zn", "Zn", "Zn", "Zn", "O", "O", "O", "O", "Zn", "Zn", "Zn", "Zn", "O", "O", "O", "O", "Zn", "Zn", "Zn", "Zn", "O", "O", "O", "O", "Zn", "Zn", "Zn", "Zn", "O", "O", "O", "O", "Zn", "Zn", "Zn", "Zn", "O", "O", "O", "O", "Zn", "Zn", "Zn", "Zn", "O", "O", "O", "O", "Zn", "Zn", "Zn", "Zn", "O", "O", "O", "O", "Ge", "Ge", "Pt", "Ge", "Pt", "Ge", "Pt", "Ge", "Ge", "Ge", "Pt", "Ge", "Ge", "Ge", "Pt", "Ge", "Pt", "Ge"], "cartesian_positions_angstrom": [[1.692, 0.283, -15.637], [-1.102, 3.417, -15.69], [1.347, 2.87, -15.584], [-0.36, 0.102, -13.941], [-2.192, 1.875, -14.084], [0.411, 5.641, -13.959], [2.175, 1.978, -13.287], [-1.589, 4.685, -12.835], [-0.131, 2.736, -12.945], [3.2, 5.698, -10.746], [1.657, 2.769, -10.801], [0.058, 3.711, -10.059], [-3.197, 5.552, -10.867], [1.497, 6.483, -10.144], [3.28, 3.767, -10.23], [-0.142, 5.559, -10.794], [1.567, 0.941, -10.035], [3.248, 3.736, -8.223], [1.581, 6.528, -8.158], [-0.014, 5.595, -7.476], [1.605, 0.93, -8.09], [-1.637, 2.793, -7.542], [4.829, 2.786, -7.515], [1.652, 2.812, -7.497], [0.017, 3.728, -8.106], [-1.626, 2.798, -5.562], [-0.002, 5.604, -5.512], [-0.011, -0.005, -5.542], [1.628, 2.807, -5.529], [1.623, 6.541, -4.901], [1.61, 0.932, -4.902], [3.241, 3.744, -4.897], [-0.006, 3.727, -4.904], [1.619, 6.545, -2.929], [1.619, 0.935, -2.929], [3.239, 3.74, -2.929], [0.0, 3.74, -2.929], [-1.619, 2.805, -2.296], [0.0, 5.61, -2.296], [0.0, 0.0, -2.296], [1.619, 2.805, -2.296], [-1.619, 2.805, -0.316], [0.0, 5.61, -0.316], [0.0, 0.0, -0.316], [1.619, 2.805, -0.316], [1.619, 6.545, 0.316], [1.619, 0.935, 0.316], [3.239, 3.74, 0.316], [0.0, 3.74, 0.316], [1.619, 6.545, 2.296], [1.619, 0.935, 2.296], [3.239, 3.74, 2.296], [0.0, 3.74, 2.296], [-1.619, 2.805, 2.929], [0.0, 5.61, 2.929], [0.0, 0.0, 2.929], [1.619, 2.805, 2.929], [-1.619, 2.798, 4.902], [0.012, 5.603, 4.913], [-0.0, -0.001, 4.905], [1.635, 2.803, 4.909], [1.63, 6.546, 5.544], [1.625, 0.93, 5.522], [3.247, 3.742, 5.558], [0.004, 3.726, 5.525], [-0.004, 3.696, 7.498], [3.265, 3.754, 7.546], [-1.618, 6.523, 7.495], [1.648, 6.56, 7.527], [1.636, 2.792, 8.115], [0.019, 5.581, 8.061], [4.873, 2.811, 8.186], [-1.616, 2.809, 8.214], [1.66, 2.695, 10.066], [0.031, 5.558, 10.007], [-3.147, 5.607, 10.21], [3.178, 5.65, 10.229], [-1.51, 6.503, 10.738], [1.548, 6.558, 10.763], [3.261, 3.745, 10.739], [0.046, 3.68, 10.727], [0.437, 4.008, 12.612], [2.914, 3.447, 12.627], [0.077, 6.541, 12.67], [1.243, 0.752, 14.028], [-0.747, 2.33, 14.081], [2.134, 6.722, 14.041], [0.071, 6.534, 15.545], [0.482, 4.003, 15.573], [2.896, 3.45, 15.577], [2.163, 6.745, 17.002], [-0.738, 2.325, 17.043], [1.208, 0.702, 16.986], [0.489, 4.021, 18.485], [2.894, 3.433, 18.483], [0.058, 6.531, 18.478], [2.149, 6.722, 19.963], [-0.73, 2.303, 19.937], [1.23, 0.69, 19.994]]}}], "notes_on_the_results": {"notes": ["at electron barriers under 0.37 eV the Fermi level is inside r²SCAN's own conduction band, whose electrons may hold the barrier up", "the search could add or remove atoms at the chemical potentials given, as if from a reservoir, and the interface energy includes what that gained; had the two crystals been their only source, with pure elements left over, the same cells would give 1.21 J/m², or less if those elements reacted in turn"]}, "run_times": ["structure search with the learned potential PET-MAD, 4 runs (97 to 189 atoms): 308 to 584 s each on 16 vCPUs (AMD EPYC, Intel Xeon).", "r²SCAN relaxation in our DFT code (99 atoms): 145 s on 16 vCPUs (AMD EPYC).", "r²SCAN single point in our DFT code (99 atoms): 282 s on 16 vCPUs (AMD EPYC)."]}